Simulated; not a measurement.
{"formula": "In2O3", "space_group": "Pbcn", "property": "point defect", "of": {"defect": "Sn on In's site"}, "method": {"name": "r²SCAN supercell at one k-point, searched from several starting structures in PBEsol, corrected for its size, and set against HSE06's band edges", "program": "VASP 6.6.1, with our DFT code for the band edges and the permittivity, and pydefect 0.10.1 for the correction", "known_error": "Twenty donors' levels were 0.15 eV from measured ones on average, but the seven deeper than 0.1 eV were 0.4 off and the worst 1.4; formation energies were 0.5 eV off for Schottky and Frenkel pairs, nearly all in halides, and a like calculation of neutral oxygen vacancies was 0.8 eV off."}, "notes": ["Charges from +1 to −1 were calculated, in a supercell of 80 atoms whose images lie 11.0 Å apart. There, at one mean-value k-point, away from Γ, VASP relaxed ten defect structures with PBEsol, and then, with r²SCAN, the best at each charge that the defect held. A relaxation stops, often at its first step in the second functional, once it is predicted to gain under 4 meV more in the first or 8 meV in the second, and that gain is counted. One that runs out of steps may have up to 50 meV left. The size correction (after Kumagai and Oba) uses a static permittivity of 12.1 to 15.0 by axis.", "O₂ is taken as no richer than at 1000 K and 1 bar, and all else is at 0 K.", "The remaining notes are on the crystal's structure and ground state.", "The gap of an oxide of Zn, Cd, In or tetravalent Sn in r²SCAN is often half the real one."], "caution": "Some of these results are doubtful; see the notes after them.", "structure": {"cell": {"a": 7.974, "b": 5.516, "c": 5.611}, "sites": [["In", "8d", 0.1146, 0.2475, 0.0288], ["O", "4c", 0, 0.9573, 0.25], ["O", "8d", 0.1508, 0.3903, 0.3955]], "relaxed_in": "r²SCAN", "starting_structure": "a calculated one from the Materials Project"}, "values": {"host_band_gap_eV": 2.48, "stable_charges": [1, 0], "further_charges_may_be_stable": true, "transition_levels": [{"charges": "+1/0", "above_valence_band_eV": 2.46, "below_conduction_band_eV": 0.01, "kind": "shallow donor"}], "formation_energy_with_fermi_level_at_valence_band_top_eV": {"+1": -2.98, "0": -0.52}, "formation_energy_with_fermi_level_in_mid_gap_eV": -1.74, "growth_for_these_energies": {"favours_the_defect": "most", "chemical_potentials_from_elements_at_0_K_eV": {"Sn": 0.0, "In": -0.33}, "in_equilibrium_with": ["elemental Sn", "solid SnO₂ from the Materials Project"]}}, "ground_state": {"method": "r²SCAN", "program": "our DFT code", "energy_above_hull_meV_per_atom": 39, "magnetic_order": "none"}, "notes_on_the_results": {"notes": ["Its formation energy is below zero at every Fermi level, so either the crystal takes up this defect in bulk, or a competing phase that would limit it isn't listed.", "Aligned by the mean electrostatic potential, HSE06's valence-band top lies 0.74 eV below r²SCAN's, and its conduction-band bottom 0.15 eV above r²SCAN's, whose gap is 1.59 eV with the supercell's settings. Unless it is said below, a deep level stays put while those edges move, so its depth changes by that edge's shift.", "The level (+1/0) is shallow: no deeper state of its electron was found by a search that began in PBEsol, and a hydrogen-like model with a calculated band mass of 0.18 free-electron masses binds it by roughly 0.014 eV.", "At a charge of +1, it has 6 O at 2.06 to 2.18 Å, where In had 6 O at 2.14 to 2.30 Å.", "Lower forms of this crystal don't count as competing phases. So where a listed phase is only such a form with defects in it, as judged by its atoms' distances to their neighbours, its energy is raised by this crystal's height above that form.", "At a charge of −1 the extra electrons spread widely from each of the search's usual starting structures that settled in PBEsol, whose conduction band lies too low. So four distorted starting structures were relaxed again at a k-point where that band lies 1.04 eV higher. None gave a settled structure with those electrons localised in the gap. A DX centre isn't ruled out.", "Only the nearest neighbours are listed, so longer bonds may be left out. HSE06 often makes so wide a gap too narrow, by a few tenths of an eV or, in the widest, by over 2 eV, so levels may lie further from one edge or both than is given, and one just inside the true gap may be missed. The edges' error also passes into the formation energies of charged states, and of those with a shallow or localised carrier.", "The remaining notes are on the crystal's structure and ground state.", "The crystal lies 39 meV per atom above another structure of this formula, a measured one (COD 2310009) in space group Ia-3."]}, "run_times": {"this_property": ["Our DFT code, r²SCAN single point (20 atoms, 36 k-points): 10 s on 4 vCPUs (AMD EPYC).", "Our DFT code, HSE06 single point with band energies (20 atoms, 32 k-points, bands at 2 k-points): 2.6 min on 16 vCPUs (Intel Xeon).", "Our DFT code, r²SCAN single point with band energies (20 atoms, 90 k-points, bands at 4 k-points): 10 s on 4 vCPUs (AMD EPYC).", "Our DFT code, r²SCAN DFPT Γ-point phonons, permittivity and Born charges with their ground state (20 atoms, 72 k-points, further k-points of its own for the field's response): 2.3 min on 16 vCPUs (AMD EPYC).", "pydefect, finite-size charge corrections, 9 runs: 2 s each on 4 vCPUs (AMD EPYC), summing to 18 s.", "Its runs, timed or not, include those on the perfect crystal, and any on an element, but not those behind its hull of competing phases."]}}